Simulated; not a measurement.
{"material": "Pb(111) on WC-ended W₂C(110) (ζ-Fe₂N structure)", "family": "metal films on conducting carbides and nitrides", "design": {"metal": "Pb(111)", "substrate": "W2C(110):WC"}, "interface": "Pb(111) on WC-ended W₂C(110) (ζ-Fe₂N structure)", "metal_structure": "fcc", "model": "A clean film on a clean face, at 0 K. It is strained to a common cell with at least six of its atoms to a layer, and never to a smaller one or a multiple of that, even where the two lattices match, so it usually meets the face at many different sites. The work of adhesion is the work to part them, or twice the metal's surface energy if that is less. The contact angle follows from it by the Young–Dupré equation.", "method": "r²SCAN+rVV10 with PAW at 450 eV, in the DFT code. The learned potential PET-MAD searched for the face's reconstruction and the film's placing, and DFT relaxed the lowest that it found, with the ceramic's lower half held and the film's outer layers rigid. There is no dipole correction. Each material's crystal and surface energy, and an insulator's band edges, were calculated once beforehand, and aren't among this design's timed runs.", "check_against_measurements": {"summary": "The work of adhesion was compared with published wetting, mostly read at second hand (Samsonov 1980, Xiao 1996, Nicholas 1998, Frage 2002, and others). Nearly all is of liquid drops, whose works were divided by 0.78, the median ratio of the liquids' measured tensions to the calculated surface energies. Only six pairs on these crystals were scored, too few for a verdict. Changes between Ag, Cu, Co and Ni on TiN were 0.89 J/m² off, against 1.68 for predicting none. The one change of substrate was 2.7 J/m² off, against a single doubtful angle for Co on ZrN, so the least change is supported only for a change of metal. On TiN and TiC, Ag, Cu, Co and Sn came out 0.5 to 1.2 J/m² too high. Pairs that reacted in the laboratory or were disputed were left out, though some are allowed here, such as Co on TiC. The angle was not scored, and the height is unchecked. Those six are all on the rock salt structure. Two that were found later, Cu on Mo₂C and Ag on Ti₂SnC, were missed by 0.1 and 0.2 J/m². The second was calculated to wet fully, so its value is just twice silver's surface energy. The other structures are unchecked, as are films of Sb, Bi and compounds.", "properties": {"work of adhesion": {"bar": "missed, with an error in a change of 1.30 J/m² where at most 0.45 was allowed, on 4 independent changes where 8 were needed", "least_change_taken_as_resolved": "1.5 J/m²"}}}, "warnings": ["This face's ending names its highest atoms, or an ionic crystal's highest cation, which needn't make up its whole outer plane."], "work_of_adhesion_J_per_m2": 0.93, "work_to_part_J_per_m2": 1.73, "work_to_part_before_sides_relax_J_per_m2": 2.2, "work_to_part_by_PET_MAD_J_per_m2": 1.37, "given_back_as_sides_relax_J_per_m2": {"film": 0.34, "ceramic": 0.13}, "contact_angle_degrees": 0, "metal_surface_energy_J_per_m2": 0.47, "ceramic_surface_energy_mean_of_both_faces_J_per_m2": 3.34, "first_layer_above_highest_ceramic_atom_angstrom": 2.08, "first_layer_to_nearest_ceramic_atom": {"Pb–W": {"least_angstrom": 2.86, "mean_angstrom": 3.0, "film_atoms": 11, "film_atoms_near_the_least": 11, "near_means_within_angstrom": 0.35}, "Pb–C": {"least_angstrom": 2.48, "mean_angstrom": 2.87, "film_atoms": 11, "film_atoms_near_the_least": 6, "near_means_within_angstrom": 0.35}}, "in_the_top_angstrom_of_a_cell_of_the_bare_face": "2 C and 2 W", "area_angstrom2": 119.7, "film_principal_strains": [0.0245, -0.0007], "angle_as_laid_between_film_shortest_in_plane_bond_and_face_shortest_repeat_degrees": 22.9, "k_mesh": [3, 2, 1], "crystals": ["W₂C is indexed in Pbcn, with a = 4.710 Å, b = 6.064 Å, c = 5.195 Å, as DFT relaxed it. It started from the Materials Project's entry mp-2034, which PET-MAD relaxed first."], "structure_relaxed_by_PET_MAD": {"cell_angstrom": [[-7.679, 5.195, 0.0], [-7.679, -10.39, 0.0], [0.0, 0.0, 32.243]], "elements": ["W", "W", "W", "W", "W", "W", "C", "C", "C", "C", "C", "C", "C", "C", "C", "C", "C", "C", "W", "W", "W", "W", "W", "W", "W", "W", "W", "W", "W", "W", "W", "W", "W", "W", "W", "W", "W", "W", "W", "W", "W", "W", "C", "C", "C", "C", "C", "C", "C", "C", "C", "C", "C", "C", "W", "W", "W", "W", "W", "W", "W", "W", "W", "W", "W", "W", "W", "W", "W", "W", "W", "W", "W", "W", "W", "W", "W", "W", "C", "C", "C", "C", "C", "C", "C", "C", "C", "C", "C", "C", "W", "W", "W", "W", "W", "W", "W", "W", "W", "W", "W", "W", "W", "W", "W", "W", "W", "W", "Pb", "Pb", "Pb", "Pb", "Pb", "Pb", "Pb", "Pb", "Pb", "Pb", "Pb", "Pb", "Pb", "Pb", "Pb", "Pb", "Pb", "Pb", "Pb", "Pb", "Pb", "Pb", "Pb", "Pb", "Pb", "Pb", "Pb", "Pb", "Pb", "Pb", "Pb", "Pb", "Pb", "Pb", "Pb", "Pb", "Pb", "Pb", "Pb", "Pb", "Pb", "Pb", "Pb", "Pb"], "positions_angstrom": [[-12.321, -3.177, 5.8], [-4.642, 2.018, 5.8], [-4.642, -3.177, 5.8], [-8.481, -4.616, 5.801], [-8.481, -9.812, 5.801], [-8.481, 0.579, 5.801], [-14.22, -3.981, 5.5], [-6.541, 1.214, 5.5], [-6.541, -3.981, 5.5], [-10.38, -3.813, 5.501], [-2.702, 1.382, 5.501], [-10.38, 1.382, 5.501], [-11.707, -1.305, 6.342], [-11.707, -6.5, 6.342], [-4.028, -1.305, 6.342], [-7.867, -1.293, 6.342], [-7.867, -6.488, 6.342], [-7.867, 3.902, 6.342], [-5.946, -5.66, 6.638], [-13.625, -5.66, 6.638], [-5.946, -0.465, 6.638], [-9.785, -2.133, 6.638], [-9.785, -7.328, 6.638], [-2.106, -2.133, 6.638], [-10.972, -4.827, 7.41], [-3.294, 0.368, 7.41], [-10.972, 0.368, 7.41], [-7.132, -8.162, 7.411], [-7.132, 2.228, 7.411], [-7.132, -2.967, 7.411], [-12.086, -2.178, 8.35], [-12.086, -7.373, 8.35], [-4.407, -2.178, 8.35], [-8.247, -0.42, 8.35], [-8.247, -5.616, 8.35], [-0.568, -0.42, 8.35], [-13.316, -4.79, 9.237], [-5.637, 0.405, 9.237], [-5.637, -4.79, 9.237], [-9.476, -3.002, 9.237], [-9.476, -8.198, 9.237], [-9.476, 2.193, 9.237], [-11.383, -3.923, 9.292], [-3.704, 1.272, 9.292], [-3.704, -3.923, 9.292], [-7.544, -9.065, 9.292], [-7.544, 1.325, 9.292], [-7.544, -3.87, 9.292], [-8.715, -1.299, 10.202], [-8.715, -6.494, 10.202], [-1.036, -1.299, 10.202], [-4.876, -6.494, 10.202], [-12.554, -6.494, 10.202], [-4.876, -1.299, 10.202], [-10.644, -0.422, 10.249], [-10.644, -5.617, 10.249], [-2.965, -0.422, 10.249], [-6.804, -7.371, 10.249], [-6.804, 3.019, 10.249], [-6.804, -2.176, 10.249], [-7.967, -4.778, 11.19], [-7.968, -9.97, 11.185], [-7.963, 0.413, 11.179], [-11.804, -3.013, 11.191], [-4.132, 2.178, 11.185], [-4.13, -3.015, 11.183], [-9.238, -2.177, 12.054], [-9.242, -7.371, 12.058], [-9.242, 3.018, 12.047], [-5.398, -5.621, 12.048], [-13.069, -5.618, 12.056], [-5.389, -0.421, 12.061], [-10.396, -4.836, 13.014], [-2.718, 0.355, 13.021], [-10.406, 0.342, 12.993], [-6.556, -8.135, 12.989], [-6.562, 2.247, 12.991], [-6.563, -2.95, 13.014], [-8.463, -3.916, 13.0], [-8.466, -9.101, 12.992], [-8.469, 1.278, 12.972], [-12.308, -3.878, 13.004], [-4.631, 1.312, 13.007], [-4.633, -3.889, 12.985], [-12.03, -1.193, 15.785], [-12.041, -6.366, 15.725], [-4.395, -1.202, 15.726], [-8.208, -1.379, 15.769], [-8.159, -6.57, 15.765], [-8.214, 3.74, 15.724], [-7.644, -0.429, 13.947], [-7.607, -5.648, 13.95], [-7.656, 4.752, 13.928], [-11.462, -2.156, 13.97], [-11.47, -7.339, 13.916], [-3.81, -2.165, 13.937], [-12.922, -4.707, 14.78], [-5.223, 0.495, 14.787], [-5.197, -4.763, 14.755], [-9.034, -3.034, 14.764], [-8.986, -8.23, 14.778], [-9.06, 2.136, 14.738], [-6.161, -7.355, 15.662], [-6.171, 3.054, 15.605], [-6.206, -2.141, 15.608], [-10.026, -0.44, 15.632], [-10.016, -5.664, 15.588], [-2.401, -0.473, 15.588], [-9.609, 1.797, 17.714], [-13.004, 1.216, 17.782], [-14.558, -1.596, 18.45], [-7.633, 5.675, 17.203], [-15.145, 4.178, 18.212], [-16.392, 1.087, 17.712], [-18.605, -2.984, 17.19], [-11.638, 4.342, 18.229], [-10.925, -1.375, 18.353], [-19.72, 0.818, 17.728], [-14.04, 7.246, 18.304], [-8.04, 3.167, 20.982], [-11.446, 2.477, 21.037], [-12.825, -0.744, 21.111], [-14.215, -4.062, 20.95], [-13.482, 5.491, 21.082], [-14.9, 2.046, 20.973], [-16.512, -1.255, 20.958], [-10.02, 5.949, 21.007], [-16.989, 4.996, 21.078], [-18.321, 1.603, 21.021], [-19.895, -1.576, 20.686], [-6.383, 4.34, 23.883], [-9.874, 3.867, 23.883], [-11.27, 0.561, 23.883], [-12.666, -2.745, 23.883], [-11.968, 6.701, 23.883], [-13.364, 3.395, 23.883], [-14.76, 0.089, 23.883], [-16.156, -3.217, 23.883], [-15.458, 6.229, 23.883], [-16.854, 2.923, 23.883], [-18.25, -0.383, 23.883], [-9.641, 1.821, 26.744], [-13.131, 1.348, 26.744], [-14.527, -1.958, 26.744], [-8.245, 5.127, 26.744], [-15.225, 4.182, 26.744], [-16.622, 0.876, 26.744], [-18.018, -2.43, 26.744], [-11.735, 4.654, 26.744], [-11.037, -1.485, 26.744], [-20.112, 0.404, 26.744], [-13.829, 7.488, 26.744]]}, "structure_relaxed_by_DFT": {"cell_angstrom": [[-7.679, 5.195, 0.0], [-7.679, -10.39, 0.0], [0.0, 0.0, 32.243]], "elements": ["W", "W", "W", "W", "W", "W", "C", "C", "C", "C", "C", "C", "C", "C", "C", "C", "C", "C", "W", "W", "W", "W", "W", "W", "W", "W", "W", "W", "W", "W", "W", "W", "W", "W", "W", "W", "W", "W", "W", "W", "W", "W", "C", "C", "C", "C", "C", "C", "C", "C", "C", "C", "C", "C", "W", "W", "W", "W", "W", "W", "W", "W", "W", "W", "W", "W", "W", "W", "W", "W", "W", "W", "W", "W", "W", "W", "W", "W", "C", "C", "C", "C", "C", "C", "C", "C", "C", "C", "C", "C", "W", "W", "W", "W", "W", "W", "W", "W", "W", "W", "W", "W", "W", "W", "W", "W", "W", "W", "Pb", "Pb", "Pb", "Pb", "Pb", "Pb", "Pb", "Pb", "Pb", "Pb", "Pb", "Pb", "Pb", "Pb", "Pb", "Pb", "Pb", "Pb", "Pb", "Pb", "Pb", "Pb", "Pb", "Pb", "Pb", "Pb", "Pb", "Pb", "Pb", "Pb", "Pb", "Pb", "Pb", "Pb", "Pb", "Pb", "Pb", "Pb", "Pb", "Pb", "Pb", "Pb", "Pb", "Pb"], "positions_angstrom": [[-12.321, -3.177, 5.8], [-4.642, 2.018, 5.8], [-4.642, -3.177, 5.8], [-8.481, -4.616, 5.801], [-8.481, -9.812, 5.801], [-8.481, 0.579, 5.801], [-14.22, -3.981, 5.5], [-6.541, 1.214, 5.5], [-6.541, -3.981, 5.5], [-10.38, -3.813, 5.501], [-2.702, 1.382, 5.501], [-10.38, 1.382, 5.501], [-11.707, -1.305, 6.342], [-11.707, -6.5, 6.342], [-4.028, -1.305, 6.342], [-7.867, -1.293, 6.342], [-7.867, -6.488, 6.342], [-7.867, 3.902, 6.342], [-5.946, -5.66, 6.638], [-13.625, -5.66, 6.638], [-5.946, -0.465, 6.638], [-9.785, -2.133, 6.638], [-9.785, -7.328, 6.638], [-2.106, -2.133, 6.638], [-10.972, -4.827, 7.41], [-3.294, 0.368, 7.41], [-10.972, 0.368, 7.41], [-7.132, -8.162, 7.411], [-7.132, 2.228, 7.411], [-7.132, -2.967, 7.411], [-12.086, -2.178, 8.35], [-12.086, -7.373, 8.35], [-4.407, -2.178, 8.35], [-8.247, -0.42, 8.35], [-8.247, -5.616, 8.35], [-0.568, -0.42, 8.35], [-13.316, -4.79, 9.237], [-5.637, 0.405, 9.237], [-5.637, -4.79, 9.237], [-9.476, -3.002, 9.237], [-9.476, -8.198, 9.237], [-9.476, 2.193, 9.237], [-11.383, -3.923, 9.292], [-3.704, 1.272, 9.292], [-3.704, -3.923, 9.292], [-7.544, -9.065, 9.292], [-7.544, 1.325, 9.292], [-7.544, -3.87, 9.292], [-8.715, -1.299, 10.202], [-8.715, -6.494, 10.202], [-1.036, -1.299, 10.202], [-4.876, -6.494, 10.202], [-12.554, -6.494, 10.202], [-4.876, -1.299, 10.202], [-10.644, -0.422, 10.249], [-10.644, -5.617, 10.249], [-2.965, -0.422, 10.249], [-6.804, -7.371, 10.249], [-6.804, 3.019, 10.249], [-6.804, -2.176, 10.249], [-7.966, -4.778, 11.165], [-7.966, -9.974, 11.161], [-7.96, 0.41, 11.156], [-11.802, -3.012, 11.166], [-4.128, 2.179, 11.162], [-4.126, -3.015, 11.158], [-9.263, -2.156, 12.07], [-9.259, -7.335, 12.087], [-9.26, 3.045, 12.07], [-5.419, -5.64, 12.073], [-13.098, -5.642, 12.076], [-5.416, -0.438, 12.074], [-10.395, -4.818, 13.007], [-2.729, 0.392, 13.018], [-10.404, 0.361, 12.984], [-6.566, -8.159, 12.973], [-6.565, 2.229, 12.988], [-6.558, -2.964, 12.99], [-8.469, -3.907, 12.977], [-8.491, -9.091, 12.968], [-8.485, 1.288, 12.951], [-12.322, -3.89, 12.978], [-4.646, 1.31, 12.98], [-4.644, -3.894, 12.966], [-12.026, -1.192, 15.754], [-12.054, -6.342, 15.716], [-4.392, -1.226, 15.713], [-8.182, -1.366, 15.743], [-8.164, -6.551, 15.76], [-8.225, 3.728, 15.73], [-7.637, -0.445, 13.899], [-7.618, -5.674, 13.906], [-7.679, 4.73, 13.876], [-11.463, -2.158, 13.927], [-11.51, -7.307, 13.872], [-3.818, -2.134, 13.887], [-12.947, -4.692, 14.758], [-5.185, 0.465, 14.761], [-5.172, -4.759, 14.744], [-9.003, -3.018, 14.737], [-8.988, -8.211, 14.763], [-9.05, 2.141, 14.723], [-6.162, -7.322, 15.635], [-6.176, 3.082, 15.559], [-6.198, -2.145, 15.58], [-10.01, -0.465, 15.587], [-10.022, -5.68, 15.557], [-2.393, -0.5, 15.571], [-9.631, 1.635, 17.698], [-13.102, 1.252, 17.786], [-14.618, -1.561, 18.365], [-7.616, 5.658, 17.158], [-15.122, 4.217, 18.106], [-16.47, 1.108, 17.682], [-18.64, -3.06, 17.096], [-11.527, 4.248, 18.169], [-11.051, -1.484, 18.191], [-19.73, 0.601, 17.769], [-14.019, 7.274, 18.237], [-8.065, 3.167, 20.879], [-11.453, 2.49, 20.983], [-12.84, -0.71, 21.005], [-14.193, -4.058, 20.879], [-13.469, 5.507, 20.98], [-14.9, 2.126, 20.895], [-16.496, -1.262, 20.928], [-10.022, 5.971, 20.935], [-17.073, 5.002, 20.931], [-18.288, 1.59, 20.945], [-19.858, -1.562, 20.639], [-6.369, 4.334, 23.713], [-9.859, 3.862, 23.713], [-11.255, 0.556, 23.713], [-12.652, -2.75, 23.713], [-11.953, 6.695, 23.713], [-13.35, 3.389, 23.713], [-14.746, 0.083, 23.713], [-16.142, -3.223, 23.713], [-15.444, 6.223, 23.713], [-16.84, 2.917, 23.713], [-18.236, -0.389, 23.713], [-9.626, 1.815, 26.573], [-13.117, 1.343, 26.573], [-14.513, -1.963, 26.573], [-8.23, 5.121, 26.573], [-15.211, 4.177, 26.573], [-16.607, 0.871, 26.573], [-18.003, -2.435, 26.573], [-11.721, 4.649, 26.573], [-11.023, -1.491, 26.573], [-20.098, 0.398, 26.573], [-13.815, 7.483, 26.573]]}, "work_of_adhesion_is_capped": "The calculated work to part is larger than the metal's own work of cohesion, so the work of adhesion is the latter. The work to part is the interface's, and a margin of under about 0.1 J/m² doesn't settle which would break first.", "run_times": ["search of a film's placings with PET-MAD (152 atoms): 122 s on 16 vCPUs (Intel Xeon).", "r²SCAN+rVV10 relaxation of a slab, 5 runs (44 to 152 atoms): 49 to 556 s each on 16 vCPUs (AMD EPYC, Intel Xeon)."]}